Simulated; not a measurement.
{"title": "On α-AlF₃(01-12) at its sixfold site, Al(CH₃)₃ hands one CH₃ to one Al atom that has 1 already, and leaves with one of the surface's halogen atoms", "sort": "barrier of a ligand exchange", "process": "A model of a step in thermal atomic layer etching. Materials and reagents are varied systematically, so this pair needn't be a known or workable etch.", "equation": "F* + Al(CH₃)₃ → CH₃* + AlF(CH₃)₂", "notation": "A star marks what is bound to the surface. Each gas is the one written molecule, though some would condense or form dimers, as those of Al and Ga do strongly.", "surface": "α-AlF₃(01-12) at its sixfold site. The reacting atom is one of the top Al atoms, chosen for its bonds to F. Before any exchange it has 6 F as neighbours, of which 1 F is terminal. Only paths that hand the ligand to that atom were searched. It already carries 1 CH₃ in place of as many of the surface's F, in the lowest form that a search with the potential and DFT's relaxations found.", "series": [{"series": "On fluorides and fluorinated surfaces, Al(CH₃)₃ hands one CH₃ to a metal atom that has 1 already, and leaves with one of the surface's halogen atoms", "what_changes": "the surface", "here": "α-AlF₃(01-12) at its sixfold site"}, {"series": "On surfaces of AlF₃, Al(CH₃)₃ hands one CH₃ to a metal atom that has 1 already, and leaves with one of the surface's halogen atoms", "what_changes": "the face or the site", "here": "α-AlF₃(01-12) at its sixfold site"}, {"series": "On α-AlF₃(01-12) at its sixfold site, Al(CH₃)₃ hands one CH₃ after another to one Al atom", "what_changes": "the number that the atom has already", "here": 1}], "method": {"slab": "The slab was cut from the crystal, at r²SCAN+rVV10's lattice, as a stoichiometric and nonpolar one whose ending the learned potential PET-MAD chose. Both its sides were relaxed in r²SCAN+rVV10 before its lowest atoms were held. For this record DFT relaxed all but the 56 held atoms of the slab's 195 (Al₄₈CH₃F₁₄₃), in a periodic cell of 13.87 by 13.87 Å at 88° (1.92 nm²) that is 27.5 Å high.", "dft": "Plane-wave PAW DFT, with a cutoff of 570 eV (around which the plane waves fade out), the Γ point alone, Gaussian smearing of 0.02 eV and a dipole correction. Each gas is one molecule in a box, at the same cutoff. Structures were converged on r²SCAN+rVV10's own forces, to 0.03 eV/Å unless a doubt says otherwise, by our optimiser, in which a learned potential only chooses the next point. Each energy is then a single point with a search for lower electronic states, magnetic ones included. The values in HSE06-D3(BJ), rev-vdW-DF2, RPBE and ωB97M-V are such single points on r²SCAN+rVV10's structures, and not those methods' own minima or saddles. RPBE has no dispersion term, so can put a state that dispersion binds, as it does a large adsorbed molecule, far too high.", "search": "Paths were searched with the potential PET-MAD (PET-MAD-S 1.6, learned from r²SCAN without spin), with D3(BJ) added. From 48 choices of reacting atoms it relaxed 288 poses with the bonds half made, tried to climb from 54 of them to saddles, and drove the bonds from 20 other starts, and found 27 paths, repeats included. The choices were of these sorts: Al goes to a bridging F that isn't bonded to that Al atom; Al goes to a bridging F of the same Al atom; Al goes to a terminal F that isn't bonded to that Al atom. 3 of the lowest paths were then tried in DFT. The record gives one that runs downhill from the gas if there is one, and otherwise the lowest, preferring those without side reactions. A lower path, or another reaction altogether, may exist. Any barrier between the gas and the path's start wasn't searched for in DFT. Where a path's products lie above its saddle, it was ranked mostly by their energy in the potential.", "warnings": "The optimiser's points go through the program's interface for dynamics, which can warn of a trajectory's energy whenever the search jumps to an unrelated structure. A real change of electronic state at a given structure shows against its single point, and is then listed as a doubt."}, "known_errors": ["This sort missed our check against the temperatures at which chlorosilanes begin to exchange Cl for F on fluoride powders, which tests only an order. Over 14 cases, the path's highest point over the free reagent in r²SCAN+rVV10 put 16 of 22 like pairs (73%) in the measured order, where the mark was 75% and chance gives 50%. No other reagent or sort of surface was tested. Si(CH₃)₄, which doesn't react, lay above SiCl₄ on 5 of the 5 fluorides that have both values, where the mark was 5 of 6. No single step's measured barrier was found.", "A search with twice the effort and another seed led DFT to a highest saddle or a product over 0.1 eV lower in 8 of 28 repeated cases (by up to 1.19 eV), and to another sort of outcome in 3. On bare oxides alone, it found a lower one in 4 of 7. A finer k-mesh changed 14 cases' energies by 0.003 eV on average (0.4% of their mean size), and by at most 0.01.", "Molecules and crystals passed our check of the changes between like cases, against measured or tabulated enthalpies, which include the vibrations that these energies lack. r²SCAN+rVV10's mean errors, with their shares of the enthalpies' mean size, were 0.17 eV (5%) for 19 sublimations of halides, 0.10 eV (9%) for 13 gaseous dimers and adducts, 0.31 eV (33%) for 9 gas reactions that each exchange two to four F for Cl (half of it from InF₃ alone) and 0.33 eV (35%) for 4 reactions that form gaseous acetylacetonates. In the first two groups its values mostly lie above the enthalpies. On r²SCAN+rVV10's structures the four shares were 4, 8, 50 and 52% in HSE06-D3(BJ); 11, 10, 39 and 46% in rev-vdW-DF2; 43, 42, 41 and 53% in RPBE; 4, 5, 35 and 24% in ωB97M-V.", "Energies are electronic ones, extrapolated to no smearing, with no zero-point, thermal or entropy terms and no spin–orbit coupling. They hold for this slab and coverage, and the slab's size wasn't varied for this case.", "No deeper bound state was searched for in this case."], "reacting_bonds": {"site_and_mechanism": "Al goes to a terminal F that isn't bonded to that Al atom", "bonds_to_form": ["C197–Al18", "Al196–F183"], "bonds_to_break": ["Al196–C197"]}, "outcome": "No saddle was found on this path, and the barrier is unknown. The atoms were dragged into the product's bonding, and fell out of it when they were let go. The path ends -0.27 eV from the products apart, with a force of 1.9 eV/Å, so it may rise well above them.", "values": [{"quantity": "barrier", "definition": "No saddle was found, in r²SCAN+rVV10. The other methods didn't test that.", "eV": null}, {"quantity": "adsorption energy", "definition": "The energy of the path's start less that of the reactants apart. It's negative where the gas binds. That state is a chemically bound adduct, with Al196–F183 formed. Only places near the reacting sites were searched.", "eV": {"r²SCAN+rVV10": -1.88, "HSE06-D3(BJ)": -1.77, "rev-vdW-DF2": -1.56, "RPBE": -0.53, "ωB97M-V": -1.81}, "agreement": "The slab's 4 methods with dispersion agree on the sign, and span 0.32 eV, or 17% of r²SCAN+rVV10's value. RPBE, without dispersion, has the same sign as r²SCAN+rVV10."}, {"quantity": "reaction energy", "definition": "The energy of the products apart less that of the reactants apart. It's negative where the step releases energy. The surface after was relaxed from this path's end, and may not be in its lowest form.", "eV": {"r²SCAN+rVV10": 0.76, "HSE06-D3(BJ)": 0.76, "rev-vdW-DF2": 0.67, "RPBE": 0.85, "ωB97M-V": 0.71}, "agreement": "The slab's 4 methods with dispersion agree on the sign, and span 0.09 eV, or 12% of r²SCAN+rVV10's value. RPBE, without dispersion, has the same sign as r²SCAN+rVV10."}], "notes": ["Once the gas had left, the ligand moved to another atom, from Al18 to Al29.", "DFT also converged a saddle of a proposed path, at +0.12 eV from the reactants apart, which isn't on the path that is given."], "states": {"about": "All of these are r²SCAN+rVV10's, unless a key names another method. An atom's number is its place in the cell, and a bonded neighbour is any atom within about 1.3 times the sum of the covalent radii, which at a saddle can be a mere contact. Energies count from the surface before the step, with any arriving gas far away. Stiff vibrations are the harmonic ones above 1300 cm⁻¹, of the atoms around the reacting bonds alone. A slab's gap and edges are those of the whole thin slab at its k-points, surface states and underside included, so they aren't the material's own. Where a molecule has no bound empty level, its LUMO is a state of its box. The dipole is the whole cell's, and is positive where its positive end is on top.", "in_order": [{"state": "the surface before the step", "is": "a minimum", "bonded_neighbours_Å": {"Al18": "F65 1.86, F117 1.87, F105 1.87, F104 1.89, F61 1.98, C192 1.95", "F183": "Al48 1.66"}, "bader_charges_e": {"Al18": 2.59, "F183": -0.87}, "gap_eV": {"r²SCAN+rVV10": 4.85, "HSE06-D3(BJ)": 5.81}, "band_edges_from_the_vacuum_eV": {"r²SCAN+rVV10": {"highest_filled": -8.05, "lowest_empty": -3.2}, "HSE06-D3(BJ)": {"highest_filled": -8.76, "lowest_empty": -2.94}}, "dipole_e_Å": 0.25}, {"state": "the arriving gas", "is": "a molecule of AlC₃H₉", "lengths_Å": {"Al196–C197": 1.95}, "stiff_vibrations_per_cm": [1443, 1446, 3009, 3071, 3098], "bonded_neighbours_Å": {"Al196": "C197 1.95, C201 1.95, C205 1.95", "C197": "H198 1.09, H199 1.09, H200 1.10, Al196 1.95"}, "bader_charges_e": {"Al196": 2.35, "C197": -0.75}, "homo_lumo_gap_eV": {"r²SCAN+rVV10": 5.76, "HSE06-D3(BJ)": 6.42}}, {"state": "the path's start", "is": "a minimum", "energy_eV": -1.88, "lengths_Å": {"C197–Al18": 4.2, "Al196–F183": 1.85, "Al196–C197": 2.26}, "stiff_vibrations_per_cm": [1441, 1454, 2980, 3132, 3170], "bonded_neighbours_Å": {"Al18": "F117 1.79, F105 1.88, F104 1.89, F65 1.91, F61 1.94, C192 1.96", "F183": "Al48 1.78, Al196 1.85", "Al196": "F183 1.85, C201 1.93, C205 1.95, C197 2.26, H199 2.00", "C197": "H200 1.09, H198 1.09, H199 1.10, Al29 2.03, Al196 2.26"}, "bader_charges_e": {"Al18": 2.59, "F183": -0.91, "Al196": 2.42, "C197": -0.78, "sum over the atoms from the gas": 0.14}, "gap_eV": {"r²SCAN+rVV10": 4.68, "HSE06-D3(BJ)": 5.58}, "dipole_e_Å": 0.88, "other_bonds_since_the_reactants": "Al29–C197 and Al196–H199 formed"}, {"state": "the path's end", "is": "no minimum, but the point to which the atoms were dragged", "energy_eV": 0.49, "lengths_Å": {"C197–Al18": 2.45, "Al196–F183": 1.77, "Al196–C197": 3.39}, "other_bonds_since_the_reactants": "Al29–C197 formed, and Al18–F61 parted"}, {"state": "the surface after the step", "is": "a minimum", "lengths_Å": {"C197–Al18": 4.13}, "stiff_vibrations_per_cm": [1436, 1461, 2940, 3047, 3093], "bonded_neighbours_Å": {"Al18": "F117 1.78, F105 1.88, F104 1.90, F65 1.90, F61 1.96, C192 1.95", "C197": "H199 1.09, H200 1.09, H198 1.10, Al29 1.97"}, "bader_charges_e": {"Al18": 2.59, "C197": -0.68}, "gap_eV": {"r²SCAN+rVV10": 4.22, "HSE06-D3(BJ)": 5.13}, "band_edges_from_the_vacuum_eV": {"r²SCAN+rVV10": {"highest_filled": -7.43, "lowest_empty": -3.21}, "HSE06-D3(BJ)": {"highest_filled": -8.12, "lowest_empty": -2.98}}, "dipole_e_Å": 0.47, "other_bonds_since_the_reactants": "Al29–C197 formed"}, {"state": "the leaving gas", "is": "a molecule of AlC₂H₆F", "lengths_Å": {"Al196–F183": 1.66}, "bonded_neighbours_Å": {"F183": "Al196 1.66", "Al196": "F183 1.66, C201 1.94, C205 1.94"}, "bader_charges_e": {"F183": -0.89, "Al196": 2.41}, "homo_lumo_gap_eV": {"r²SCAN+rVV10": 6.15, "HSE06-D3(BJ)": 6.7}}]}, "structures": {"about": "Positions in Å of the reacting groups and the atoms that hold them, with the vacuum along +z. The minima and saddles are r²SCAN+rVV10's. The slab is periodic in its plane, so two bonded atoms may be printed a cell apart.", "the path's start": "Al18 10.77 0.41 14.98; Al29 10.70 -3.12 14.81; Al48 14.18 -3.09 14.79; F61 11.08 0.12 13.09; F65 12.64 0.07 15.13; F104 11.23 2.18 14.50; F105 9.02 0.71 14.40; F117 10.44 -1.35 14.98; F183 13.98 -2.78 16.54; C192 10.44 0.79 16.87; Al196 13.10 -3.49 18.01; C197 11.22 -3.37 16.76; H198 11.67 -2.39 16.95; H199 11.86 -4.25 16.63; H200 10.41 -3.59 17.45; C201 13.08 -2.11 19.36; H202 12.34 -2.33 20.14; H203 14.05 -2.04 19.87; H204 12.85 -1.12 18.96; C205 13.73 -5.33 18.17; H206 14.75 -5.43 17.78; H207 13.77 -5.65 19.21; H208 13.09 -6.05 17.65", "the surface after the step": "Al18 10.74 0.42 15.00; Al29 10.75 -3.11 14.88; Al48 14.20 -3.13 14.58; F61 11.09 0.15 13.09; F65 12.62 0.11 15.17; F104 11.21 2.19 14.52; F105 9.00 0.73 14.38; F117 10.45 -1.33 14.95; C192 10.36 0.79 16.88; C197 11.47 -3.27 16.70; H198 12.30 -2.56 16.89; H199 11.82 -4.26 16.99; H200 10.71 -3.00 17.45"}, "run_times": ["search for low forms with the learned potential PET-MAD and D3(BJ), 2 runs (195 to 198 atoms): 3,559 to 3,976 s each on 16 vCPUs (AMD EPYC).", "r²SCAN+rVV10 relaxation, with the learned potential PET-MAD choosing the steps, 9 runs (192 to 208 atoms): 77 to 597 s each on 16 vCPUs (AMD EPYC, Intel Xeon).", "r²SCAN+rVV10 single point, with a search for lower electronic states, 11 runs (192 to 208 atoms): 87 to 266 s each on 16 vCPUs (AMD EPYC, AMD EPYC 9755, Intel Xeon, Intel Xeon 6975P-C).", "search for a molecule's low forms with the learned potential OrbMol-v2, 2 runs (10 to 13 atoms): 18 s each on 8 vCPUs (AMD EPYC).", "search for the step's paths with the learned potential PET-MAD and D3(BJ) (208 atoms): 20,523 s on 16 vCPUs (AMD EPYC).", "r²SCAN+rVV10 relaxation of a molecule in the DFT code, with the learned potential PET-MAD choosing the steps, 3 runs (10 to 13 atoms): 21 to 46 s each on 8 vCPUs (AMD EPYC).", "r²SCAN+rVV10 single point of a molecule in the DFT code, with a search for lower electronic states, 5 runs (10 to 13 atoms): 26 to 50 s each on 8 vCPUs (AMD EPYC, AMD EPYC 9755).", "r²SCAN+rVV10 search for saddles and their ends in the DFT code, with the learned potential PET-MAD choosing the steps (208 atoms): 3,581 s on 16 vCPUs (Intel Xeon).", "rev-vdW-DF2 single point of a molecule in the DFT code, with a search for lower electronic states, 4 runs (10 to 13 atoms): 19 to 33 s each on 8 vCPUs (AMD EPYC).", "RPBE single point of a molecule in the DFT code, with a search for lower electronic states, 4 runs (10 to 13 atoms): 11 to 19 s each on 8 vCPUs (AMD EPYC, AMD EPYC 9755).", "HSE06-D3(BJ) single point of a molecule in the DFT code, with a search for lower electronic states, 4 runs (10 to 13 atoms): 29 to 46 s each on 8 vCPUs (AMD EPYC).", "ωB97M-V single point of a molecule in the DFT code, with a search for lower electronic states, 2 runs (10 to 13 atoms): 80 to 118 s each on 8 vCPUs (AMD EPYC).", "rev-vdW-DF2 single point, with a search for lower electronic states, 4 runs (192 to 198 atoms): 57 to 131 s each on 16 vCPUs (AMD EPYC, Intel Xeon).", "RPBE single point, with a search for lower electronic states, 4 runs (192 to 198 atoms): 40 to 175 s each on 16 vCPUs (AMD EPYC, Intel Xeon).", "HSE06-D3(BJ) single point, with a search for lower electronic states, 2 runs (195 atoms): 19 s each on one H100.", "ωB97M-V single point, with a search for lower electronic states, 2 runs (195 atoms): 47 to 49 s each on one H100.", "rev-vdW-DF2 single points on 2 structures in the DFT code, with a search for lower electronic states (208 atoms): 227 s on 16 vCPUs (Intel Xeon 6975P-C).", "RPBE single points on 2 structures in the DFT code, with a search for lower electronic states (208 atoms): 178 s on 16 vCPUs (AMD EPYC).", "HSE06-D3(BJ) single points on 2 structures in the DFT code, with a search for lower electronic states (208 atoms): 45 s on one H100.", "ωB97M-V single points on 2 structures in the DFT code, with a search for lower electronic states (208 atoms): 88 s on one H100.", "r²SCAN+rVV10 force constants by finite differences in the DFT code, 3 runs (195 to 208 atoms): 875 to 2,792 s each on 16 vCPUs (AMD EPYC, Intel Xeon 6975P-C).", "r²SCAN+rVV10 force constants by finite differences in the DFT code, 2 runs (10 to 13 atoms): 119 to 324 s each on 8 vCPUs (AMD EPYC).", "HSE06-D3(BJ) single point, with a search for lower electronic states, 2 runs (192 to 198 atoms): 16 to 21 s each on one H200.", "ωB97M-V single point, with a search for lower electronic states, 2 runs (192 to 198 atoms): 45 to 48 s each on one H200.", "r²SCAN+rVV10 relaxation of a molecule in the DFT code, with the learned potential OrbMol-v2 choosing the steps, 2 runs (10 to 13 atoms): 20 to 28 s each on 16 vCPUs (AMD EPYC).", "a run of the DFT code that needed more memory, 2 runs (10 to 13 atoms): 31 to 49 s each on 8 vCPUs (AMD EPYC).", "ωB97M-V single point of a molecule in the DFT code, with a search for lower electronic states, 2 runs (10 to 13 atoms): 19 s each on one H200."]}